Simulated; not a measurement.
{"reaction": "Ir(Me-amd)(chd) → Ir(Me-amd) + chd", "what": "Loss of chd from (1,3-cyclohexadiene)(N,N'-dimethylacetamidinato)iridium as a neutral molecule, in the gas", "ligands": {"Me-amd": "N,N'-dimethylacetamidinato", "chd": "1,3-cyclohexadiene"}, "about": "Each species is calculated as one uncharged molecule in vacuum, in its lowest form found, whatever its form in a real solid, liquid or vapour. Molecules are chosen to fill series, and some have never been made.", "series": ["Loss of chd from Ir(chd)Z as a neutral molecule, in the gas"], "method": {"program": "The DFT code, in Gaussian basis sets, with all electrons and scalar relativity (X2C).", "structures": "Shapes, conformers and spins were searched with the learned potential OrbMol-v2. The lowest few of each spin were then relaxed in PBE0-D3(BJ), which also gave the harmonic vibrations. That used x2c-TZVPPall on C and H, and the energies' basis on other atoms.", "energies": "Single points on those structures, each with a search for lower electronic states, in x2c-TZVPPall (quadruple zeta from K on) with added diffuse functions, and with no counterpoise correction. Open shells are unrestricted, and so is a singlet where that lowers it. Each species has the spin that is lowest in ωB97M-V, which is the main method. ωB97M(2) is a double hybrid. Its second-order term can fail badly for a partly filled d shell, above all in the first row.", "CCSD(T)": "On restricted Hartree–Fock orbitals, in x2c-TZVPPall, plus MP2's change on going to x2c-QZVPPall with added diffuse functions. Hf to Hg instead have cc-pwCVTZ-PP and cc-pwCVQZ-PP, with core potentials. The valence is correlated, with any shells just under it, and the rest is frozen. It isn't extrapolated to a complete basis.", "thermal_terms": "An ideal gas at 1 bar, of rigid rotors with PBE0-D3(BJ)'s unscaled harmonic vibrations. The entropy of modes under about 100 cm⁻¹ is damped by Grimme's formula. Only one conformer counts, so entropies and free energies of floppy molecules are rough. All the methods share these terms, and the spin–orbit shift.", "charges_and_bond_orders": "Intrinsic charges and spin populations come from the DFT code's own form of intrinsic atomic orbitals, and bond orders are Wiberg–Mayer indices in similar orbitals.", "spin_orbit_coupling": "Its shift is that of self-consistent two-component PBE0, in a triple-zeta basis with spin–orbit core potentials on heavy atoms. A light degenerate radical has its first-order lowering instead, and a free F, Cl or Br atom has its hydride's shift plus that lowering (an atom's from the DFT code's built-in PBE atom)."}, "check_against_measurements": "This reaction counts as unchecked, as the check had too few cases like it. On 25 measured binding enthalpies of neutral ligands (mostly CO on transition metals, and amines and ethers on group 13), ωB97M-V is off by a mean of 13 kJ/mol (12%), and misses the marks that were set beforehand.", "check_of_the_search": "Of 139 random reactions that were searched again, with 2.5 times the effort and other random starts, 0 of 263 species and 2 of 32 saddles came out over 4 kJ/mol lower. The largest fall in a barrier was 41 kJ/mol (13%). The reaction enthalpies moved by a mean of 0.1 kJ/mol (0.04%). That leaves out 1 whose repeat hadn't ended.", "products_less_reactants": {"enthalpy_at_298_K_kJ_per_mol": {"ωB97M-V": 399.3, "PBE0-D3(BJ)": 413.4, "r²SCAN-D4": 416.2, "ωB97M(2)": 437.8, "CCSD(T)": 417.2}, "agreement": "The 5 values agree on its sign. They span 39 kJ/mol, or 10% of ωB97M-V's.", "its_parts_kJ_per_mol": {"ωB97M-V electronic energy": 414.4, "spin–orbit shift": -9.8, "PBE0-D3(BJ) zero-point energy": -6.6, "heating to 298 K": 1.3}, "PBE0-D3(BJ)_entropy_at_298_K_J_per_mol_K": 201, "ωB97M-V_Gibbs_energy_at_1_bar_kJ_per_mol": {"298 K": 339, "500 K": 296, "700 K": 252}, "D3(BJ)_dispersion's_part_of_PBE0's_value_kJ_per_mol": 20.3}, "the_broken_bond_in_PBE0-D3(BJ)": {"ligand": "chd", "binds": "by 4 of its 4 possible donor atoms", "distances_Å": {"Ir–C": [2.077, 2.078, 2.116, 2.117]}, "sum_of_those_bonds'_orders": 2.15, "ligand's_intrinsic_charge_e": -0.28, "ligand's_Bader_charge_e": -0.23, "electronic_energy_to_part_the_unrelaxed_fragments_kJ_per_mol": 610, "their_relaxation_afterwards_kJ_per_mol": {"the rest": -25, "the ligand": -155}}, "ceilings_on_the_rate": {"method": "A rough ceiling, as no path was searched: the equilibrium constant, times the rate at which the two products would rejoin if every collision of hard spheres 5 Å across did so, and at most kT/h. A barrier to rejoining, a change of spin or the need to line up makes the real rate lower, perhaps by powers of ten. It's the forward rate alone, in the high-pressure limit, so a small molecule at a reactor's pressure can be far slower, and a surface far faster. The rates aren't checked against measurements, and an error of 10 kJ/mol changes one 8-fold at 300 °C. The methods share their entropies, whose error can be tenfold too, and isn't in the spread.", "200 °C": {"log10_of_the_rate_per_s": {"ωB97M-V": -23.6, "PBE0-D3(BJ)": -25.2, "r²SCAN-D4": -25.5, "ωB97M(2)": -27.9, "CCSD(T)": -25.6}, "spread_across_methods_in_powers_of_ten": 4.3, "in_ωB97M-V": {"set_by": "the products' parting", "ΔH_kJ_per_mol": 397, "log10_of_the_prefactor_of_exp(−ΔH/RT)_per_s": 20.3}}, "300 °C": {"log10_of_the_rate_per_s": {"ωB97M-V": -15.9, "PBE0-D3(BJ)": -17.1, "r²SCAN-D4": -17.4, "ωB97M(2)": -19.4, "CCSD(T)": -17.5}, "spread_across_methods_in_powers_of_ten": 3.5, "in_ωB97M-V": {"set_by": "the products' parting", "ΔH_kJ_per_mol": 396, "log10_of_the_prefactor_of_exp(−ΔH/RT)_per_s": 20.2}}, "400 °C": {"log10_of_the_rate_per_s": {"ωB97M-V": -10.4, "PBE0-D3(BJ)": -11.5, "r²SCAN-D4": -11.7, "ωB97M(2)": -13.4, "CCSD(T)": -11.8}, "spread_across_methods_in_powers_of_ten": 3.0, "in_ωB97M-V": {"set_by": "the products' parting", "ΔH_kJ_per_mol": 394, "log10_of_the_prefactor_of_exp(−ΔH/RT)_per_s": 20.2}}}, "species": [{"species": "Ir(Me-amd)(chd)", "name": "(1,3-cyclohexadiene)(N,N'-dimethylacetamidinato)iridium", "formula": "C10H17IrN2", "spin": "singlet", "spins_tried": ["singlet", "triplet"], "starts_relaxed": {"by the learned potential": 54, "by DFT, until clearly higher": 5}, "in_PBE0-D3(BJ)": {"bonds_to_the_centre": [{"ligand": "Me-amd", "count": 1, "binds": "by 2 of its 2 possible donor atoms", "distances_Å": {"Ir–N": [2.067, 2.068]}, "sum_of_those_bonds'_orders": 0.88, "ligand's_intrinsic_charge_e": -0.32}, {"ligand": "chd", "count": 1, "binds": "by 4 of its 4 possible donor atoms", "distances_Å": {"Ir–C": [2.077, 2.078, 2.116, 2.117]}, "sum_of_those_bonds'_orders": 2.15, "ligand's_intrinsic_charge_e": -0.28}], "angles_degrees": {"N–Ir–N": [63], "N–Ir–chd": [148]}, "centre's_charge_e": {"intrinsic": 0.6, "Bader": 0.66}, "dipole_moment_D": 2.39, "highest_filled_level_eV": -5.16, "orbital_gap_eV": 4.41, "zero_point_energy_kJ_per_mol": 673.4, "entropy_at_298_K_J_per_mol_K": 510, "strongest_harmonic_infrared_bands_[cm⁻¹,km/mol]": [[1429, 105], [1570, 125], [1581, 168], [2993, 202], [3034, 102]], "atoms_Å": "Ir 0.000 0.000 0.000; C -1.451 0.203 2.901; N -0.625 -0.439 1.922; C -0.668 -1.735 1.644; C -1.461 -2.756 2.385; N 0.063 -1.988 0.564; C 0.049 -3.245 -0.122; H -1.437 -0.322 3.861; H -1.070 1.209 3.076; H -2.496 0.299 2.580; H -2.384 -2.973 1.841; H -0.902 -3.688 2.467; H -1.725 -2.410 3.381; H 0.184 -4.089 0.563; H 0.872 -3.268 -0.835; H -0.880 -3.413 -0.684; C -1.249 0.651 -2.611; C -1.742 1.742 -1.652; C -0.795 1.899 -0.485; C 0.610 1.872 -0.664; C 1.073 0.845 -1.565; C 0.042 0.044 -2.116; H -1.996 -0.141 -2.702; H -1.103 1.052 -3.621; H -2.732 1.490 -1.266; H -1.850 2.702 -2.170; H -1.161 2.520 0.328; H 1.305 2.449 -0.069; H 2.128 0.624 -1.667; H 0.362 -0.855 -2.636"}}, {"species": "Ir(Me-amd)", "name": "(N,N'-dimethylacetamidinato)iridium", "formula": "C4H9IrN2", "spin": "singlet", "spins_tried": ["singlet", "triplet", "quintet"], "electronic_energies_of_other_low_spins_over_this_one_kJ_per_mol": {"triplet": {"ωB97M-V": 26.2, "PBE0-D3(BJ)": 29.2, "r²SCAN-D4": 22.1, "ωB97M(2)": 40.8}}, "starts_relaxed": {"by the learned potential": 58, "by DFT, until clearly higher": 3}, "in_PBE0-D3(BJ)": {"bonds_to_the_centre": [{"ligand": "Me-amd", "count": 1, "binds": "by 2 of its 2 possible donor atoms", "distances_Å": {"Ir–N": [1.958, 1.958]}, "sum_of_those_bonds'_orders": 1.57, "ligand's_intrinsic_charge_e": -0.01}], "angles_degrees": {"N–Ir–N": [65]}, "centre's_charge_e": {"intrinsic": 0.01, "Bader": 0.22}, "dipole_moment_D": 2.71, "highest_filled_level_eV": -4.45, "orbital_gap_eV": 3.04, "zero_point_energy_kJ_per_mol": 344.7, "entropy_at_298_K_J_per_mol_K": 409, "strongest_harmonic_infrared_bands_[cm⁻¹,km/mol]": [[1430, 73], [1463, 44], [1602, 268], [3011, 169], [3075, 49]], "atoms_Å": "Ir 0.000 0.000 0.000; C 1.021 2.572 1.435; N 1.213 1.377 0.682; C 2.294 0.617 0.607; C 3.655 0.931 1.111; N 1.896 -0.489 0.002; C 2.596 -1.722 -0.141; H 1.980 3.020 1.709; H 0.461 2.373 2.357; H 0.459 3.304 0.851; H 4.413 0.441 0.501; H 3.776 0.591 2.143; H 3.837 2.005 1.085; H 3.668 -1.584 0.020; H 2.235 -2.467 0.578; H 2.453 -2.128 -1.145"}}, {"species": "chd", "name": "1,3-cyclohexadiene", "formula": "C6H8", "smiles": "C1=CCCC=C1", "spin": "singlet"}], "run_times": ["search over shapes, conformers and spins, with the learned potential OrbMol-v2, 3 runs (14 to 30 atoms): 26 to 334 s each on 4 vCPUs (AMD EPYC).", "PBE0-D3(BJ) relaxations and vibrations, in the DFT code (30 atoms): 991 s on 16 vCPUs (AMD EPYC).", "single points in four functionals, with PBE0's charges and bond orders, in the DFT code (30 atoms): 289 s on 16 vCPUs (AMD EPYC).", "PBE0-D3(BJ) relaxations and vibrations, in the DFT code (16 atoms): 1,021 s on 8 vCPUs (AMD EPYC).", "single points in four functionals, with PBE0's charges and bond orders, in the DFT code, 2 runs (16 atoms): 352 to 836 s each on 8 vCPUs (AMD EPYC).", "PBE0-D3(BJ) relaxations and vibrations, in the DFT code (14 atoms): 26 s on 4 vCPUs (AMD EPYC).", "single points in four functionals, with PBE0's charges and bond orders, in the DFT code (14 atoms): 58 s on 4 vCPUs (AMD EPYC).", "PBE0 single points without and with spin–orbit coupling, in the DFT code (30 atoms): 15 s on 16 vCPUs (AMD EPYC).", "CCSD(T) in a triple-zeta basis, and MP2 in a quadruple-zeta one, in the DFT code (30 atoms): 87 s on one H200.", "PBE0 single points without and with spin–orbit coupling, in the DFT code (16 atoms): 39 s on 8 vCPUs (AMD EPYC).", "CCSD(T) in a triple-zeta basis, and MP2 in a quadruple-zeta one, in the DFT code, 2 runs (14 to 16 atoms): 39 to 396 s each on 16 vCPUs (AMD EPYC).", "PBE0 single points without and with spin–orbit coupling, in the DFT code (14 atoms): 6 s on 4 vCPUs (AMD EPYC).", "PBE0-D3(BJ) single points of the two unrelaxed fragments, in the DFT code (16 atoms): 73 s on 8 vCPUs (AMD EPYC)."]}